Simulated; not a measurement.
{"formula": "Ca2Ta2O7", "space_group": "C2/m", "property": "spin–orbit splittings at the band edges", "method": {"name": "r²SCAN with spin–orbit coupling", "program": "dft", "known_error": "In our tests on 11 semiconductors with no atom heavier than tellurium, r²SCAN's split-off energies were typically 5% under the measured ones (in Carrier and Wei, arXiv:cond-mat/0403409), while its gaps are usually too narrow, and its spin splittings have had only one test against measurement (Sakano et al., arXiv:1205.3005)."}, "notes": ["The bands, and so the gap, were made self-consistent with spin–orbit coupling, with no atom moved.", "The crystal has an inversion, which with time reversal keeps every level twofold, so no band's spins are split.", "Coordinates of k are in the reciprocal axes of the conventional cell.", "The remaining notes are on the crystal's structure and ground state.", "In a wide-gap oxide of Ti, V, Nb, Ta, Mo or W, the gap in r²SCAN is typically 0 to 15% below the measured edge of absorption, by our tests."], "caution": "The crystal's structure or ground state is in some doubt; see the notes after the results.", "structure": {"cell": {"a": 6.709, "b": 9.698, "c": 5.514, "beta": 100.68}, "sites": [["Ca", "4g", 0, 0.3122, 0], ["Ta", "4i", 0.255, 0, 0.3906], ["O", "2c", 0, 0, 0.5], ["O", "4i", 0.4345, 0, 0.707], ["O", "8j", 0.2265, 0.1588, 0.2055]], "relaxed_in": "r²SCAN", "starting_structure": "a calculated one from the Alexandria database"}, "values": {"r²SCAN_gap_without_the_coupling_eV": 5.14, "r²SCAN_gap_with_the_coupling_eV": 5.09, "valence_top_at": "zone-boundary point k = (0, 1, 0.5)", "conduction_bottom_at": "near k = (0.44, 0, −0.5)", "valence_spin_splitting_meV": 0, "valence_spin_splitting_coefficient_α_eV_Å": 0, "conduction_spin_splitting_meV": 0, "conduction_spin_splitting_coefficient_α_eV_Å": 0}, "ground_state": {"method": "r²SCAN", "program": "dft", "energy_above_hull_meV_per_atom": 58, "magnetic_order": "none"}, "notes_on_the_results": {"notes": ["Without the coupling, neither edge is a threefold level that lies clear of the other bands, so no split-off energy is given.", "The remaining notes are on the crystal's structure and ground state.", "The crystal lies 58 meV per atom above another structure of this formula, one built by analogy with a form of Ca₂Nb₂O₇, in space group P2_1.", "Another structure of this formula, a measured one (COD 1001177) in space group Fd-3m, lies 42 meV per atom below the crystal."]}, "run_times": {"this_property": ["r²SCAN+SOC single point with band energies (11 atoms, 60 k-points, with a search for the band edges over many further k-points): 13 s on 16 vCPUs (AMD EPYC)."]}}